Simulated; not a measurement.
{"material": "amorphous Si₉₁B₉ oxynitride with 55% N", "family": "silicate glasses and oxynitrides", "design": {"base": "Si", "second": "B", "second_percent": 9, "third": null, "third_percent": 0, "fourth": null, "fourth_percent": 0, "nitrogen": 55}, "nominal_atomic_percent": {"B": 3.55, "N": 33.29, "O": 27.24, "Si": 35.92}, "method": "One cell of this glass, which learned potentials quenched from the melt and DFT then relaxed. One cell's values scatter about the glass's. Springs kept the hot anions from pairing. So fast a quench leaves more disorder than a real glass has, and the composition may really crystallise or unmix. VASP then calculated the cells in r²SCAN+rVV10 at one k-point, without spin. A cell counts as relaxed if no force is over 0.15 eV/Å. A learned potential proposes how the ions follow a strain or a field, and directions in which it slides are pinned. That can leave one cell's modulus a fifth too high. The moduli are Voigt's averages, an upper bound. Neighbours are counted within 1.32 times the cation's usual distance to its three nearest anions, and their means are over the cations. The mean bond length averages each kind of bond's median. The formation energy is from the elements' crystals and molecules, whose runs had their own cutoff and k-meshes, with no correction. The electrons' responses are plain r²SCAN's. The spectrum is of independent electrons on a finer mesh, with the empty bands raised by HSE06's shift. Tauc's line is fitted where α is 30,000 to 200,000 per cm, and no gap is given where it ends well below the cells' lowest transitions. The index is at 633 nm, from ε∞ in a finite field, with that spectrum's dispersion.", "check_against_measurements": {"summary": "Against measurements on dense films and bulk glasses of oxides and oxynitrides, this method's mean error, and its root-mean-square error in a change, were: density 1% low and 5% (45 cases); Young's modulus 18% low and 21% (29 cases); index 1% high and 3% (34 cases); dielectric constant κ 3% low and 37% (76 cases); Tauc gap 13% low and 23% (31 cases, and 1 with no value). Over amorphous materials of all sorts, they were 1% high and 2% for 50 bond lengths, and 1% high and 13% for 53 coordination numbers. No formation energy or thermal conductivity was compared.", "properties": {"density": {"bar": "met", "least_change_taken_as_resolved": "12%"}, "Young's modulus": {"bar": "missed, with an error in a change of 21% (23% among films), against a bar of 11% and 64% for predicting no change", "least_change_taken_as_resolved": "26%"}, "refractive index": {"bar": "missed, with an error in a change of 4.1% among films, against a bar of 3.5% and 19% for predicting no change", "least_change_taken_as_resolved": "7%"}, "dielectric constant κ": {"bar": "missed, with an error in a change of 37% (45% among films), against a bar of 15% and 90% for predicting no change", "least_change_taken_as_resolved": "57%"}, "Tauc gap": {"bar": "missed, with an error in a change of 23%, against a bar of 9% and 39% for predicting no change", "least_change_taken_as_resolved": "26%"}, "mean bond length": {"bar": "missed, with an error in a change of 2.7% among films, against a bar of 2% and 22% for predicting no change", "least_change_taken_as_resolved": "4%"}, "mean coordination number": {"bar": "missed, with an error in a change of 13% (15% among films), against a bar of 10% and 69% for predicting no change", "least_change_taken_as_resolved": "17%"}}}, "caution": "Some of these results are doubtful; see the notes after them.", "atoms_in_the_cell": {"B": 4, "N": 34, "O": 27, "Si": 36}, "density_g_per_cm3": 2.813, "youngs_modulus_gpa": 175.499, "mean_coordination": 3.925, "mean_bond_length_angstrom": 1.679, "formation_energy_ev_per_atom": -1.75, "bulk_modulus_gpa": 109.668, "shear_modulus_gpa": 71.151, "failures": [], "structure_from_the_learned_potential": {"cubic_cell_side_angstrom": 10.526, "positions_angstrom": {"B": [[10.058, 8.599, 3.687], [1.746, 4.081, 9.217], [3.61, 1.074, 8.974], [8.584, 3.962, 3.508]], "N": [[8.934, 1.376, 8.957], [6.396, 1.915, 7.801], [9.696, 2.212, 0.918], [8.618, 9.117, 3.693], [3.709, 4.127, 2.265], [4.352, 1.855, 9.698], [6.41, 8.447, 10.161], [2.796, 4.326, 10.168], [7.663, 4.437, 2.734], [1.058, 10.251, 1.332], [6.838, 0.669, 0.176], [0.872, 4.698, 1.601], [0.347, 9.056, 4.708], [7.879, 10.41, 6.468], [7.717, 2.604, 5.92], [0.343, 3.599, 9.541], [2.019, 2.023, 1.41], [0.048, 10.514, 7.254], [9.621, 3.574, 4.318], [8.221, 9.37, 8.851], [4.532, 6.396, 0.671], [3.032, 0.157, 8.127], [0.007, 7.84, 2.431], [6.245, 4.64, 7.128], [4.292, 6.362, 8.372], [4.749, 0.537, 5.843], [1.656, 4.449, 7.874], [0.967, 1.003, 9.454], [7.058, 7.209, 2.013], [7.069, 3.062, 10.242], [10.283, 2.869, 7.048], [6.71, 5.861, 9.706], [4.9, 6.33, 5.698], [6.693, 7.406, 7.283]], "O": [[3.696, 8.577, 6.598], [8.925, 9.69, 0.973], [2.552, 6.553, 2.561], [1.547, 4.12, 5.162], [6.278, 9.797, 2.269], [1.367, 8.611, 8.4], [6.211, 8.47, 4.514], [10.428, 8.064, 10.361], [5.247, 5.956, 3.173], [5.513, 3.778, 4.447], [9.758, 0.961, 4.938], [8.438, 4.213, 8.335], [2.378, 6.314, 6.301], [4.053, 0.05, 1.143], [2.134, 6.827, 9.972], [0.245, 5.998, 3.928], [8.952, 4.894, 0.358], [3.808, 3.954, 6.375], [10.386, 6.173, 8.629], [5.554, 9.765, 8.045], [1.967, 0.657, 5.605], [5.428, 1.938, 2.37], [7.364, 6.258, 4.669], [7.024, 0.753, 4.411], [10.004, 5.347, 6.327], [3.034, 10.487, 3.416], [3.492, 2.295, 4.157]], "Si": [[3.753, 6.979, 6.796], [3.49, 5.949, 9.871], [2.615, 0.382, 1.901], [7.063, 8.628, 3.076], [7.671, 9.586, 10.461], [4.602, 3.05, 3.277], [7.287, 3.334, 7.366], [6.89, 5.862, 3.129], [5.568, 0.531, 1.558], [3.377, 0.822, 4.781], [6.606, 1.124, 6.086], [10.43, 8.949, 1.169], [5.154, 4.63, 5.798], [10.4, 4.679, 7.794], [7.757, 4.572, 9.857], [0.107, 4.813, 4.943], [0.528, 10.406, 5.569], [10.218, 3.924, 0.626], [0.92, 6.323, 2.509], [0.679, 1.258, 0.618], [8.336, 10.406, 4.796], [8.266, 1.822, 10.498], [3.983, 5.828, 2.205], [6.717, 8.686, 8.408], [2.386, 4.674, 6.418], [1.358, 10.233, 8.37], [8.899, 0.009, 7.842], [5.981, 1.919, 9.431], [6.359, 7.217, 5.556], [2.397, 3.715, 1.257], [0.785, 7.337, 9.245], [10.452, 2.111, 8.567], [4.273, 10.001, 7.094], [9.364, 2.488, 5.649], [6.172, 6.989, 0.462], [5.993, 6.017, 8.128]]}}, "structure_relaxed_by_dft": {"cubic_cell_side_angstrom": 10.503, "positions_angstrom": {"B": [[10.034, 8.553, 3.685], [1.735, 4.082, 9.197], [3.568, 1.096, 8.97], [8.557, 3.927, 3.505]], "N": [[8.917, 1.373, 8.939], [6.39, 1.915, 7.778], [9.666, 2.207, 0.922], [8.599, 9.078, 3.685], [3.716, 4.123, 2.258], [4.327, 1.88, 9.67], [6.395, 8.432, 10.138], [2.789, 4.324, 10.145], [7.642, 4.41, 2.728], [1.054, 10.225, 1.341], [6.819, 0.678, 0.171], [0.875, 4.684, 1.604], [0.338, 9.002, 4.711], [7.862, 10.379, 6.455], [7.708, 2.6, 5.894], [0.339, 3.594, 9.532], [2.016, 2.018, 1.418], [0.047, 10.481, 7.242], [9.62, 3.545, 4.288], [8.209, 9.356, 8.843], [4.518, 6.387, 0.673], [3.028, 0.152, 8.122], [0.007, 7.812, 2.413], [6.24, 4.637, 7.114], [4.275, 6.362, 8.353], [4.748, 0.542, 5.829], [1.635, 4.45, 7.859], [0.972, 0.995, 9.445], [7.045, 7.183, 2.006], [7.049, 3.068, 10.2], [10.267, 2.848, 7.036], [6.691, 5.857, 9.682], [4.886, 6.318, 5.686], [6.674, 7.402, 7.26]], "O": [[3.698, 8.571, 6.579], [8.9, 9.683, 0.987], [2.552, 6.532, 2.574], [1.544, 4.111, 5.149], [6.275, 9.768, 2.242], [1.376, 8.583, 8.356], [6.191, 8.454, 4.496], [10.395, 8.081, 10.313], [5.242, 5.945, 3.185], [5.502, 3.758, 4.447], [9.747, 0.94, 4.928], [8.442, 4.222, 8.311], [2.363, 6.305, 6.282], [4.046, 0.042, 1.119], [2.112, 6.815, 9.959], [0.23, 5.99, 3.92], [8.932, 4.892, 0.36], [3.801, 3.944, 6.377], [10.341, 6.167, 8.603], [5.55, 9.761, 8.04], [1.969, 0.631, 5.587], [5.417, 1.929, 2.362], [7.359, 6.245, 4.666], [7.023, 0.746, 4.388], [9.963, 5.321, 6.308], [3.055, 10.443, 3.401], [3.47, 2.283, 4.131]], "Si": [[3.735, 6.973, 6.774], [3.475, 5.942, 9.851], [2.615, 0.377, 1.895], [7.049, 8.602, 3.061], [7.648, 9.57, 10.445], [4.593, 3.043, 3.267], [7.279, 3.331, 7.339], [6.884, 5.841, 3.125], [5.562, 0.528, 1.542], [3.381, 0.811, 4.764], [6.595, 1.12, 6.069], [10.401, 8.93, 1.166], [5.143, 4.619, 5.792], [10.352, 4.665, 7.783], [7.739, 4.576, 9.835], [0.098, 4.797, 4.923], [0.53, 10.347, 5.567], [10.188, 3.915, 0.637], [0.92, 6.303, 2.502], [0.669, 1.254, 0.634], [8.325, 10.361, 4.787], [8.241, 1.823, 10.469], [3.984, 5.823, 2.209], [6.712, 8.675, 8.388], [2.376, 4.662, 6.411], [1.36, 10.207, 8.352], [8.882, 0.008, 7.829], [5.95, 1.932, 9.4], [6.344, 7.207, 5.542], [2.402, 3.707, 1.257], [0.773, 7.327, 9.213], [10.436, 2.106, 8.559], [4.271, 9.992, 7.088], [9.358, 2.475, 5.63], [6.152, 6.981, 0.464], [5.976, 6.014, 8.108]]}}, "notes_on_the_results": {"known_limit": "Over the 6 cells of amorphous Si₉₁B₉ oxynitride with 55% N, 2 of the 21 B atoms have only two neighbours. The learned potential's fast quench often leaves such atoms, so boron's coordination here, and the properties that depend on it, needn't be a real glass's."}, "run_times": ["melt and quench on the learned potential PET-MAD-S 1.6 (with VASP's single points, to correct its pressure), 6 runs (99 to 104 atoms): 5,808 to 7,822 s each on 4 vCPUs (AMD EPYC).", "r²SCAN+rVV10 relaxation in VASP, 6 runs (99 to 104 atoms): 171 to 555 s each on 16 vCPUs (AMD EPYC, Intel Xeon).", "r²SCAN response to a field in VASP, 4 runs (99 to 104 atoms): 527 to 1,123 s each on 16 vCPUs (AMD EPYC, Intel Xeon).", "r²SCAN+rVV10 force constants in VASP, 4 runs (99 to 104 atoms): 421 to 791 s each on 16 vCPUs (AMD EPYC, Intel Xeon).", "r²SCAN+rVV10 elastic constants in VASP, 6 runs (99 to 104 atoms): 605 to 997 s each on 16 vCPUs (AMD EPYC, Intel Xeon).", "HSE06 levels in VASP, 4 runs (99 to 104 atoms): 70 to 136 s each on 16 vCPUs (AMD EPYC, Intel Xeon).", "r²SCAN optical spectrum in VASP, 4 runs (99 to 104 atoms): 287 to 577 s each on 16 vCPUs (AMD EPYC, Intel Xeon).", "r²SCAN response to a field in VASP (again, by damped steps, as the Born charges had missed their sum rule), 2 runs (99 to 104 atoms): 835 to 1,948 s each on 16 vCPUs (AMD EPYC, Intel Xeon)."]}